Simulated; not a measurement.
{"formula": "Sc4GaSnO", "space_group": "Cmcm", "property": "magnetic ground state among collinear orders", "method": {"name": "r²SCAN", "program": "dft", "known_error": "On metals with no moment on V to Ni or in an f shell in our tests, it told rightly whether a magnet has a net moment or is an antiferromagnet in 4 of 7, gave moments to 7 of 18 that have no magnetic order, and made weak magnets' moments several times too large. Its competing phases and elements may have used any of our builds. Put on one zero, their energies agreed within 0.13 meV per atom in nine of ten, but about one magnetic run in fifty ended in another state."}, "notes": ["The moments are spins alone, and a site's is that within a sphere whose radius is about 0.4 of its atom's shortest bond.", "A label such as Sc1 counts that element's sites, in the structure's order.", "The values with spin–orbit coupling rest on a further run, with no atom moved and the spins started along c. All the others leave it out.", "The polarisation is averaged over about 0.1 eV."], "caution": "Some of these results are doubtful; see the notes after them.", "structure": {"cell": {"a": 5.994, "b": 15.123, "c": 6.002}, "sites": [["Sc", "4c", 0, 0.0762, 0.25], ["Sc", "4c", 0, 0.4115, 0.25], ["Sc", "8d", 0.25, 0.25, 0], ["Ga", "4c", 0, 0.8859, 0.25], ["Sn", "4c", 0, 0.6062, 0.25], ["O", "4c", 0, 0.2516, 0.25]], "relaxed_in": "r²SCAN", "starting_structure": "a calculated one from the Alexandria database"}, "values": {"magnetic_order": "ferromagnetic", "kind_of_order_is_decided_in_this_method": true, "net_moment_μB_per_formula_unit": 0.99, "magnetisation_T": 0.085, "site_moments_μB": {"Sc1": 0.12, "Sc2": 0.19, "Sc3": 0.11, "Ga": -0.03, "Sn": -0.03}, "spin_polarisation_at_fermi_level_percent": 78, "with_spin_orbit": {"sizes_of_spin_moments_μB": {"Sc": 0.13}, "net_spin_moment_μB_per_formula_unit": 0.99}, "without_it_on_the_same_k_points": {"sizes_of_spin_moments_μB": {"Sc": 0.13}, "net_spin_moment_μB_per_formula_unit": 0.99}, "list_of_orders": [{"order": "parallel spins", "energy_meV_per_magnetic_atom": 0}, {"order": "no moments", "energy_meV_per_magnetic_atom": 9.8}]}, "ground_state": {"method": "r²SCAN", "program": "dft", "energy_above_hull_meV_per_atom": 65}, "notes_on_the_results": {"notes": ["By their coarse meshes of k-points, the list's energies can be several meV off.", "The pairs that O bridges at over 140° are Sc–O–Sc at 4.24 Å (179°) and 5.07 Å (180°). DFT often gives a metal weak moments that the real one lacks, so this one's may not be real.", "This is the lowest state found from nine collinear starts. The list's distances and energies, per Sc, are from rougher runs with fewer k-points, on the structure relaxed from parallel spins. With the two compared states relaxed and with the full k-points, the best other state lies 9.7 meV per Sc higher."]}}